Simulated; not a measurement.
{"formula": "LaTeF", "space_group": "P-6m2", "property": "second-order optical susceptibility", "method": {"name": "r²SCAN perturbation theory to third order, for the electrons at low frequency with the ions held", "program": "The DFT code, with our own scripts for the figures over directions", "known_error": "In our tests on CdTe, ZnGeP₂, GaAs and ZnO, whose gaps in r²SCAN are under 1.5 eV, the largest entries were 1.2, 1.2, 1.35 and 3.2 times those measured with infrared light (ZnO's by Zu et al., arXiv:2304.14532), and a smaller entry was far rougher."}, "notes": ["The response has local fields but no excitons, and keeps r²SCAN's own gap, which is about 1.1 eV on its k-mesh, though a mesh can miss the band edges.", "d is half of χ⁽²⁾, in Voigt's notation with x along a and z along c. Symmetry, and Kleinman's at low frequency, gives the entries that aren't listed, and all change sign in the inverted crystal.", "A powder's d is Kurtz and Perry's root mean square over orientations, which ignores phase matching. The largest d is a size, without its sign.", "Miller's ratio is the powder's d over the cube of the mean linear susceptibility.", "A direction in square brackets is a lattice vector's.", "The values leave out spin–orbit coupling.", "The remaining notes are on the crystal's structure and ground state.", "With spin–orbit coupling a gap in r²SCAN is usually too narrow, so it needn't be nearer the real one than the gap without."], "structure": {"cell": {"a": 4.307, "c": 4.554}, "sites": [["La", "1a", 0, 0, 0], ["Te", "1d", "1/3", "2/3", 0.5], ["F", "1e", "2/3", "1/3", 0]], "relaxed_in": "r²SCAN", "starting_structure": "a calculated one from the Alexandria database"}, "values": {"powder_d_pm_per_V": 39.4, "largest_d_with_pump_and_harmonic_polarised_alike_pm_per_V": 57.1, "light_polarised_for_that_d": "along [1 −1 0]", "d_pm_per_V": {"d22": 57.1}, "refractive_indices_for_light_polarised": {"across c": 2.611, "along c": 2.746}, "miller_ratio_pm_per_V": 0.177}, "ground_state": {"method": "r²SCAN", "program": "dft", "energy_above_hull_meV_per_atom": 0, "magnetic_order": "none"}, "notes_on_the_results": {"notes": ["The remaining notes are on the crystal's structure and ground state.", "At its size, the gap in r²SCAN is typically 20 to 40% too narrow, by our tests, and can be under half the real one."]}, "run_times": {"this_property": ["r²SCAN DFPT Raman tensors and χ⁽²⁾ with their ground state (3 atoms, 180 k-points, 900-point k-mesh for the density and further k-points of its own for the field's response): 96 s on 16 vCPUs (Intel Xeon)."]}}